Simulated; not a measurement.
{"formula": "BaTa2O3(PO4)2", "space_group": "R-3m", "property": "Seebeck coefficient against doping and temperature", "of": {"carriers": "holes"}, "method": {"name": "Boltzmann equation at a constant relaxation time, on r²SCAN's bands with spin–orbit coupling", "program": "The DFT code and BoltzTraP2 26.3.1", "known_error": "In our only tests with gaps over 1 eV in r²SCAN, on three oxides and TiCoSb, whose gaps reach 2.2 eV, it fell short of all 14 measured coefficients, typically by a third. Our checks add no k-points between the lines that a note describes, so a value can occasionally be off by several times what they show, above all where many bands cross near an edge, as in a supercell."}, "notes": ["Each mass is that of one parabolic band with as many holes and the same conductivity or Seebeck coefficient.", "The values without an axis are for grains of all orientations side by side.", "While one sign of carrier conducts, the coefficient depends on how the relaxation time changes with energy, and not on its length. The second set of values has scattering in proportion to the density of states, which in doped crystals missed measurements by more, nearly always falling short, and sometimes had the wrong sign.", "Doping only moves the Fermi level in the static crystal's bands, which is crude at 10²¹ per cm³. Phonon drag and polarons are left out, and whether the crystal can be so doped or so heated isn't calculated.", "The remaining notes are on the crystal's structure and ground state.", "In a wide-gap oxide of Ti, V, Nb, Ta, Mo or W, the gap in r²SCAN is typically 0 to 15% below the measured edge of absorption, by our tests."], "caution": "Some of these results are doubtful; see the notes after them.", "structure": {"cell": {"a": 5.29, "c": 29.153}, "sites": [["Ba", "3a", 0, 0, 0], ["Ta", "6c", 0, 0, 0.1292], ["P", "6c", 0, 0, 0.3997], ["O", "6c", 0, 0, 0.3481], ["O", "9d", 0.5, 0, 0.5], ["O", "18h", 0.1588, 0.8412, 0.5819]], "relaxed_in": "r²SCAN", "starting_structure": "a calculated one, made by putting other elements into a structure from the Materials Project or the Crystallography Open Database and relaxing it with the learned potential PET-OMat"}, "values": {"net_doping_per_cm3": [1e+18, 1e+19, 1e+20, 1e+21], "seebeck_coefficient_microvolt_per_K": {"300 K": [747, 548, 350, 154], "600 K": [796, 597, 399, 199], "900 K": [826, 627, 429, 230]}, "seebeck_coefficient_with_scattering_by_density_of_states_microvolt_per_K": {"300 K": [679, 482, 292, 130], "600 K": [770, 572, 374, 181], "900 K": [810, 611, 413, 216]}, "seebeck_coefficient_by_axis_microvolt_per_K": {"a": {"300 K": [750, 552, 354, 156], "600 K": [799, 600, 402, 202], "900 K": [828, 629, 431, 232]}, "c": {"300 K": [740, 542, 344, 148], "600 K": [789, 591, 392, 192], "900 K": [821, 623, 424, 226]}}, "conductivity_over_relaxation_time_1e18_per_ohm_m_s": {"300 K": [0.013, 0.13, 1.3, 13], "600 K": [0.011, 0.11, 1.1, 10], "900 K": [0.0086, 0.086, 0.86, 8.1]}, "conductivity_over_relaxation_time_by_axis_1e18_per_ohm_m_s": {"a": {"300 K": [0.014, 0.14, 1.4, 13], "600 K": [0.011, 0.11, 1.1, 10], "900 K": [0.0091, 0.091, 0.9, 8.6]}, "c": {"300 K": [0.013, 0.13, 1.3, 12], "600 K": [0.0097, 0.097, 0.96, 9.0], "900 K": [0.0076, 0.076, 0.76, 7.1]}}, "fermi_level_below_the_valence_band_top_eV": {"300 K": [-0.15, -0.09, -0.03, 0.04], "600 K": [-0.36, -0.25, -0.12, 0.01], "900 K": [-0.6, -0.42, -0.24, -0.05]}, "conductivity_mass_in_electron_masses": {"300 K": [2.1, 2.1, 2.1, 2.2], "600 K": [2.6, 2.6, 2.7, 2.8], "900 K": [3.3, 3.3, 3.3, 3.5]}, "seebeck_mass_in_electron_masses": {"300 K": [7.1, 7.1, 7.1, 6.3], "600 K": [5.2, 5.2, 5.2, 4.8], "900 K": [4.4, 4.4, 4.3, 4.1]}, "highest_power_factor_over_relaxation_time_1e10_W_per_m_K2_s": {"300 K": 31, "600 K": 40, "900 K": 43}, "doping_at_that_power_factor_per_cm3": {"300 K": 7e+20, "600 K": 1e+21, "900 K": 1e+21}, "seebeck_coefficient_at_that_power_factor_microvolt_per_K": {"300 K": 180, "600 K": 199, "900 K": 230}, "gap_of_these_bands_eV": 3.2}, "ground_state": {"method": "r²SCAN", "program": "dft", "energy_above_hull_meV_per_atom": 0, "magnetic_order": "none"}, "notes_on_the_results": {"notes": ["The bands have a gap of 3.20 eV, against a gap of 3.29 eV without spin–orbit coupling.", "Within 0.3 eV of their top, the valence bands have maxima at Γ (one valley), at Γ (one valley, 0.02 eV lower), at Γ (one valley, 0.11 eV lower) and at the zone-boundary point k = (0, 0, 1.5) (one valley, 0.26 eV lower). Here k is in the reciprocal axes of the conventional cell. Valleys with a barrier of under 15 meV between them count as one. Where two bands cross, the interpolation can make the crossing look like a valley.", "The sums count the calculated bands' states within 1.2 eV of the band edges, with BoltzTraP2's limit on the Fermi function's argument (fd._FD_XMAX) set to 60. For the second set, our script finds the mean squared velocity at each energy in bins of 0.005 meV, on up to eight randomly shifted k-meshes.", "BoltzTraP2 interpolated the bands from 262 k-points that symmetry leaves distinct, and misses further points near the edges by about 1 meV. The crystal's lattice planes lie up to 9.7 Å apart, so each k-point near a band edge was put on a line of 16 across the zone, at right angles to those planes. As a check, the sums were repeated with lines of half as many, and with a Fourier series that is smoother from one line to the next, each time with other random shifts. That changes the given tables of Seebeck coefficients and conductivities by 2% or less, with a coefficient's size taken as at least 86 μV/K and at most 500.", "The highest power factor is sought among the dopings of 10¹⁷ to 10²¹ per cm³ that give the coefficient the carriers' own sign, and leave the Fermi level within 0.5 eV of the gap. At 600 and 900 K it is still rising at one of those limits."]}, "run_times": {"this_property": ["r²SCAN+SOC single point with band energies, 2 runs (16 atoms, 49 k-points): 15 s (bands at 28 k-points) and 46 s (bands at 109 k-points) on 16 vCPUs (Intel Xeon).", "r²SCAN+SOC single point with band energies (16 atoms, 49 k-points, bands at 163 k-points): 56 s on 16 vCPUs (Intel Xeon).", "BoltzTraP2, band interpolation and Boltzmann transport, 3 runs (16 atoms, 12 bands): from 30 s to 31 s (both of those: 262 irreducible k-points) on 4 vCPUs (AMD EPYC), summing to 91 s.", "BoltzTraP2, band interpolation and search for valleys (16 atoms, 12 bands, 105 irreducible k-points): 2 s on 4 vCPUs (Intel Xeon).", "Together these used 37 vCPU-minutes."]}}